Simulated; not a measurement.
{"formula": "RbGaCl4", "space_group": "Pnma", "property": "electronic permittivity and Born charges", "method": {"name": "HSE06 perturbation theory, with the ions held, on the structure from r²SCAN+rVV10", "program": "dft", "known_error": "In our tests of HSE06 on 19 crystals without moments, the electronic permittivity was typically 2% from the measured one, and at worst 35% too low."}, "notes": ["The indices and the reflectance, at normal incidence, hold well below the gap and above the vibrations, and the polarisability is by Clausius and Mossotti's relation. A single permittivity is a mean over directions, and the single index and the reflectance follow from the mean electronic permittivity. The principal indices are listed lowest first, and the birefringence is their spread.", "Tensors have x along a and y in the plane of a and b, and a Born tensor is that of the atom at its site's listed position, with a row for each direction of the field. An element's sites are numbered in the structure's order.", "The remaining notes are on the crystal's structure and ground state.", "The gap of a halide in r²SCAN+rVV10 is typically 25 to 35% too narrow, by our tests."], "caution": "Some of these results are doubtful; see the notes after them.", "values": {"electronic_permittivity": 2.52, "refractive_index": 1.59, "principal_refractive_indices": [1.583, 1.589, 1.59], "birefringence": 0.007, "reflectance_below_the_gap": 0.052, "electronic_polarisability_Å3_per_formula_unit": 14.2, "electronic_permittivity_tensor": [[2.53, 0, 0], [0, 2.52, 0], [0, 0, 2.51]], "born_charges_e": [{"site": "Rb", "mean": 1.29, "tensor": [[1.36, 0, -0.07], [0, 1.27, 0], [-0.07, 0, 1.25]]}, {"site": "Ga", "mean": 2.44, "tensor": [[2.44, 0, 0.1], [0, 2.47, 0], [-0.05, 0, 2.4]]}, {"site": "Cl1", "mean": -0.91, "tensor": [[-1.11, 0, 0.34], [0, -0.65, 0], [0.43, 0, -0.97]]}, {"site": "Cl2", "mean": -0.93, "tensor": [[-1.3, 0, 0.48], [0, -0.6, 0], [0.46, 0, -0.89]]}, {"site": "Cl3", "mean": -0.95, "tensor": [[-0.7, -0.01, -0.02], [-0.01, -1.25, 0.42], [0.02, 0.39, -0.9]]}]}, "structure": {"cell": {"a": 10.961, "b": 6.985, "c": 9.237}, "sites": [["Rb", "4c", 0.1835, 0.25, 0.181], ["Ga", "4c", 0.0696, 0.25, 0.6892], ["Cl", "4c", 0.2321, 0.25, 0.5541], ["Cl", "4c", 0.4012, 0.25, 0.9349], ["Cl", "8d", 0.077, -0.0008, 0.8298]], "relaxed_in": "r²SCAN+rVV10", "starting_structure": "a measured one from the Crystallography Open Database"}, "ground_state": {"method": "r²SCAN+rVV10", "program": "dft", "energy_above_hull_meV_per_atom": 0, "magnetic_order": "none"}, "notes_on_the_results": {"notes": ["The structure's stability wasn't tested in HSE06. In r²SCAN+rVV10 a vibration at Γ is imaginary, at 27i cm⁻¹."]}, "run_times": {"this_property": ["HSE06 single point (24 atoms, 4 k-points): 15 s on 16 vCPUs (AMD EPYC).", "HSE06 DFPT permittivity and Born charges with their ground state (24 atoms, 4 k-points, further k-points of its own for the field's response): 75 s on 32 vCPUs (AMD EPYC).", "Together these used 44 vCPU-minutes."]}}